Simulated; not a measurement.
{"formula": "Er2Al3Ge4", "space_group": "Cmce", "property": "plasma frequency and Fermi velocity", "method": {"name": "r²SCAN", "program": "Our DFT code and BoltzTraP2 26.3.1", "known_error": "In our tests on 28 metals, its plasma frequencies missed the measured ones by 13% in the median and were mostly too high, most of all in the magnets Fe and FeSn, at 1.7 and 2.6 times the measured."}, "notes": ["BoltzTraP2 interpolated the bands from 1960 irreducible k-points. The sums over the Fermi surface are at 300 K, without spin–orbit coupling. The plasma frequency is Drude's, unscreened. All electrons are taken to have one mean free path λ, which isn't calculated. Correlations that make electrons heavier are left out.", "The remaining notes are on the crystal's structure and ground state.", "Er is calculated as trivalent, with its 4f electrons held in the core, so their moment and levels are left out. Its PAW file is pslibrary's, regenerated with an added f projector that was set by agreement with VASP."], "structure": {"cell": {"a": 5.996, "b": 14.558, "c": 7.787}, "sites": [["Er", "8f", 0, 0.1144, 0.4192], ["Al", "4a", 0, 0, 0], ["Al", "8e", 0.25, 0.2846, 0.25], ["Ge", "8e", 0.25, 0.4563, 0.25], ["Ge", "8f", 0, 0.1866, 0.0549]], "relaxed_in": "r²SCAN", "starting_structure": "a calculated one from the Materials Project"}, "values": {"plasma_frequency_eV": 3.69, "rms_fermi_velocity_1e5_m_per_s": 6.6, "resistivity_times_mean_free_path_1e-16_ohm_m2": 27.3, "lowest_plasma_frequency_eV": 1.82, "highest_plasma_frequency_eV": 5.28, "resistivity_times_mean_free_path_along_best_axis_1e-16_ohm_m2": 16.7, "resistivity_times_mean_free_path_along_worst_axis_1e-16_ohm_m2": 71.3}, "ground_state": {"method": "r²SCAN", "program": "our DFT code", "energy_above_hull_meV_per_atom": 62, "magnetic_order_without_4f_moments": "none"}, "notes_on_the_results": {"notes": ["The plasma frequency is 5.28 eV along a, 3.11 along c and 1.82 along b, with a root mean square of 3.69. On their own k-mesh, these sums have 0.23 states per eV and atom at the Fermi level.", "The resistivity times λ is 16.7 × 10⁻¹⁶ Ω m² along a, 27.9 along c and 71.3 along b, with a harmonic mean of 27.3."]}, "run_times": {"this_property": ["Our DFT code, r²SCAN single point with band energies, 10 runs (18 atoms, 160 k-points): from 15 s (bands at 51 k-points) to 87 s (bands at 980 k-points) on 16 vCPUs (AMD EPYC), summing to 6.7 min.", "BoltzTraP2, band interpolation and Boltzmann transport, 5 runs (18 atoms, 7 bands): from 4 s (51 irreducible k-points) to 21 s (1,960 irreducible k-points) on 4 vCPUs (Intel Xeon), summing to 38 s.", "Together these used 1.8 vCPU-hours."]}}